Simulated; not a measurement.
{"formula": "Au2CuAl", "space_group": "Cm", "property": "orbital make-up of the electronic states", "method": {"name": "r²SCAN, with Löwdin's projections of the states", "program": "our DFT code", "known_error": "In our tests on 61 crystals, our DFT code and VASP agreed within 0.05 eV on a centre and 1 point on a share nine times in ten, but another choice of orbitals often changes a share by 10 to 60% of itself, and typically moves a centre by 0.1 eV, or by 0.3 for an early metal's d and 0.7 for a metal's p."}, "notes": ["Our DFT code projects the states on free atoms' orbitals, made orthogonal by Löwdin's method, and our own script averages over energy, so counts and shares are approximate.", "A shell's centre is the mean energy of the middle 80% of its filled states, over all its element's atoms, and its marks are the means around their 10% and 90% points. Its count includes its share of the bonds, so a formally empty shell has one too.", "Energies are from the Fermi level, and states are counted down to −12 eV, or −17 for Al 3p. A shell may have gaps between its marks, so its centre is a mean and needn't be a level. Weight in a distant band can pull a mark far out, and the centre too.", "Densities of states are of both spins, and are converged to about 5%, except beside narrow peaks and in dips. Those at the Fermi level are averaged over about 0.1 eV, so beside a steep edge they take in its tail.", "These states are calculated without spin–orbit coupling, which would split Au 5d."], "caution": "Some of these results are doubtful; see the notes after them.", "structure": {"cell": {"a": 9.316, "b": 3.046, "c": 4.484, "beta": 107.17}, "sites": [["Au", "2a", 0, 0, 0], ["Au", "2a", 0.2213, 0, 0.6579], ["Cu", "2a", 0.4687, 0, 0.4761], ["Al", "2a", 0.7454, 0, 0.1782]], "relaxed_in": "r²SCAN", "starting_structure": "a calculated one from the Alexandria database"}, "values": {"filled_shells": {"Au 5d": {"electrons_per_atom": 9.7, "centre_eV": -5.31, "lower_mark_eV": -6.9, "upper_mark_eV": -3.1}, "Cu 3d": {"electrons_per_atom": 9.8, "centre_eV": -2.88, "lower_mark_eV": -4.7, "upper_mark_eV": -2.1}, "Al 3p": {"electrons_per_atom": 2.6, "centre_eV": -4.55, "lower_mark_eV": -8.3, "upper_mark_eV": -0.7}}, "states_at_the_fermi_level_per_eV_per_atom": 0.25, "mean_states_per_eV_per_atom_in_ranges_from_the_fermi_level": {"−1.5 to 0 eV": 0.31, "−0.3 to 0 eV": 0.27, "0 to 0.3 eV": 0.25, "0 to 1.5 eV": 0.22}, "shares_at_the_fermi_level_percent": {"Al 3p": 30, "Au 5d": 14, "Cu 3d": 9, "the rest": 47}, "states_at_the_fermi_level_per_eV_per_atom_of_its_element": {"Au 5d": 0.069, "Cu 3d": 0.091, "Al 3p": 0.3}}, "ground_state": {"method": "r²SCAN", "program": "our DFT code", "energy_above_hull_meV_per_atom": 21, "magnetic_order": "none"}, "notes_on_the_results": {"notes": ["Within 1.5 eV of the Fermi level the density of states, per eV and atom and averaged over about 0.1 eV, is highest (0.39) at the lower end of that range. Within 1.5 eV of the Fermi level it is lowest (0.19) at +0.65 eV.", "The rest of the states lies in shells that aren't named, such as most elements' outer s, or in no orbital, as between the atoms. At the Fermi level it is so large that the named shells are a poor description. Most metals' empty p shells aren't projected on, so their neighbours' counts and shares take in part of that weight.", "The remaining notes are on the crystal's structure and ground state.", "The crystal lies 21 meV per atom above another structure of this formula, one from the Materials Project in space group Fm-3m."]}, "run_times": {"this_property": ["Our DFT code, r²SCAN single point with density of states (4 atoms, 1,152 k-points, 7,935-point k-mesh for the density of states): 56 s on 16 vCPUs (Intel Xeon)."]}}